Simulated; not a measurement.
{"formula": "PdPt8B5", "space_group": "C2/m", "property": "orbital make-up of the electronic states", "method": {"name": "r²SCAN, with Löwdin's projections of the states", "program": "our DFT code", "known_error": "In our tests on 61 crystals, our DFT code and VASP agreed within 0.05 eV on a centre and 1 point on a share nine times in ten, but another choice of orbitals often changes a share by 10 to 60% of itself, and typically moves a centre by 0.1 eV, or by 0.3 for an early metal's d and 0.7 for a metal's p."}, "notes": ["Our DFT code projects the states on free atoms' orbitals, made orthogonal by Löwdin's method, and our own script averages over energy, so counts and shares are approximate.", "A shell's centre is the mean energy of the middle 80% of its filled states, over all its element's atoms, and its marks are the means around their 10% and 90% points. Its count includes its share of the bonds, so a formally empty shell has one too.", "Energies are from the Fermi level, and states are counted down to −12 eV, or −17 for B 2p. A shell may have gaps between its marks, so its centre is a mean and needn't be a level. Weight in a distant band can pull a mark far out, and the centre too.", "Densities of states are of both spins, and are converged to about 5%, except beside narrow peaks and in dips. Those at the Fermi level are averaged over about 0.1 eV, so beside a steep edge they take in its tail.", "The rest of the states lies in shells that aren't named, such as most elements' outer s, or in no orbital, as between the atoms. Most metals' empty p shells aren't projected on, so their neighbours' counts and shares take in part of that weight.", "These states are calculated without spin–orbit coupling, which would split Pt 5d."], "values": {"filled_shells": {"Pd 4d": {"electrons_per_atom": 9.3, "centre_eV": -2.5, "lower_mark_eV": -5.1, "upper_mark_eV": -0.9}, "Pt 5d": {"electrons_per_atom": 8.8, "centre_eV": -3.99, "lower_mark_eV": -7.1, "upper_mark_eV": -1.6}, "B 2p": {"electrons_per_atom": 2.5, "centre_eV": -5.27, "lower_mark_eV": -7.8, "upper_mark_eV": -1.4}}, "states_at_the_fermi_level_per_eV_per_atom": 0.18, "mean_states_per_eV_per_atom_in_ranges_from_the_fermi_level": {"−1.5 to 0 eV": 0.53, "−0.3 to 0 eV": 0.27, "0 to 0.3 eV": 0.17, "0 to 1.5 eV": 0.2}, "shares_at_the_fermi_level_percent": {"Pt 5d": 46, "B 2p": 25, "Pd 4d": 8, "the rest": 22}, "states_at_the_fermi_level_per_eV_per_atom_of_its_element": {"Pd 4d": 0.19, "Pt 5d": 0.15, "B 2p": 0.13}}, "structure": {"cell": {"a": 17.364, "b": 3.387, "c": 6.407, "beta": 107.21}, "sites": [["Pd", "2a", 0, 0, 0], ["Pt", "4i", 0.0719, 0, 0.6657], ["Pt", "4i", 0.2562, 0, 0.3345], ["Pt", "4i", 0.3313, 0, 0.0009], ["Pt", "4i", 0.4086, 0, 0.6704], ["B", "2d", 0, 0.5, 0.5], ["B", "4i", 0.1286, 0, 0.1924], ["B", "4i", 0.196, 0, 0.7779]], "relaxed_in": "r²SCAN", "starting_structure": "a calculated one from the Alexandria database"}, "ground_state": {"method": "r²SCAN", "program": "our DFT code", "energy_above_hull_meV_per_atom": 70, "magnetic_order": "none"}, "notes_on_the_results": {"notes": ["Within 1.5 eV of the Fermi level the density of states, per eV and atom and averaged over about 0.1 eV, is highest (0.80) at the lower end of that range. Within 1.5 eV of the Fermi level it is lowest (0.17) at +0.95 eV."]}, "run_times": {"this_property": ["Our DFT code, r²SCAN single point with density of states (14 atoms, 726 k-points, 4,400-point k-mesh for the density of states): 3.0 min on 16 vCPUs (Intel Xeon)."]}}